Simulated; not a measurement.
{"formula": "LuAg2", "space_group": "I4/mmm", "property": "relaxed structure and ground state", "method": {"name": "r²SCAN", "program": "ABINIT 10.8.3", "in_general": "The crystal is relaxed with density functional theory in ABINIT, a plane-wave PAW code, using r²SCAN, a meta-GGA functional, with spin. DFT starts from a learned potential's guess (PET-MAD or PET-OMat) where that lies near the starting structure, and from the starting structure too where the guess goes far. A few collinear magnetic orders are tried wherever a moment survives, and the relaxation keeps the starting symmetry unless such an order lowers it. All this is at 0 K, for perfectly ordered crystals, without zero-point energy, spin–orbit coupling, a Hubbard U or long-range dispersion forces. ABINIT's PAW files are the JTH set, which was made with PBE."}, "structure": {"cell": {"a": 3.631, "c": 9.147}, "sites": [["Lu", "2a", 0, 0, 0], ["Ag", "4e", 0, 0, 0.3304]], "relaxed_in": "r²SCAN", "starting_structure": "a calculated one from the Materials Project", "before_relaxation": {"space_group": "I4/mmm", "cell": {"a": 3.638, "c": 9.055}, "sites": [["Lu", "2a", 0, 0, 0], ["Ag", "4e", 0, 0, 0.3316]]}}, "values": {"volume_Å3_per_atom": 20.1, "density_g_per_cm3": 10.76, "formation_energy_eV_per_atom": -0.311, "band_gap_eV": 0.0, "magnetic_order": "none"}, "notes_on_the_results": {"notes": ["Relaxed LuAg₂: space group I4/mmm, 3 atoms in the primitive cell, 20.10 Å³ per atom, 10.76 g/cm³", "Neighbours: Lu has 10 Ag (8 at 3.00 and 2 at 3.02 Å) and 4 Lu at 3.63 Å. Ag has 5 Ag (4 at 2.96 and 1 at 3.10 Å) and 5 Lu (4 at 3.00 and 1 at 3.02 Å).", "Formation energy: −0.311 eV per atom, from hcp Lu (space group P6_3/mmc) and fcc Ag (space group Fm-3m).", "Magnetism: no moments. No lower state came from starting with parallel spins.", "Band gap (r²SCAN): none, so it is a metal. The density of states at the Fermi level, averaged over about 0.1 eV, is 0.33 per eV per atom."]}, "run_times": {"this_calculation": ["ABINIT, r²SCAN single point, 3 runs (3 atoms, light settings): from 50 s (400 k-points) to 2.5 min (400 k-points, spin-polarised) on 16 vCPUs (AMD EPYC), summing to 4.6 min.", "The learned potential PET-OMat, finite-difference Hessian to precondition DFT's relaxation, 2 runs (3 atoms): 10 s each on 4 vCPUs.", "ABINIT, r²SCAN relaxation, 2 runs (3 atoms, 2 steps): 1.8 min (400 k-points) and 5.0 min (1,944 k-points) on 16 vCPUs (AMD EPYC).", "ABINIT, r²SCAN single point with band energies (3 atoms, 864 k-points, bands at 153 k-points): 2.0 min on 16 vCPUs (AMD EPYC).", "Together these used 3.6 vCPU-hours."]}}